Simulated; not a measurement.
{"formula": "Sr2CrO4", "space_group": "Pnma", "property": "effective masses", "method": {"name": "r²SCAN+U without spin–orbit coupling or phonons, as the bare bands' conductivity masses, averaged over each edge's carriers at 300 K", "program": "The DFT code and BoltzTraP2 26.3.1"}, "notes": ["A carrier's mass is the harmonic mean over directions.", "The distance to the next band is the least at one k-point, among the states within 0.1 eV of the edge.", "A density-of-states mass is that of one band with both spins which would hold as many carriers.", "The moments are held in their order, which a real crystal may have lost at 300 K. Another order, even of nearly the same energy, can halve or double a heavy mass.", "These masses can depend strongly on the U, and with the same U two codes differed by a quarter in one of our tests. Real carriers in such a crystal may hop as small polarons, which are left out.", "The remaining notes are on the crystal's structure and ground state.", "In our tests on oxides, the gap in r²SCAN with a U missed measured ones by 0.5 eV on average, and was about as often too wide as too narrow.", "r²SCAN+U can choose the wrong magnetic order, or give one to a crystal that really has none."], "caution": "Some of these results are doubtful; see the notes after them.", "values": {"electron_mass_mₑ": 1.2, "electron_masses_by_direction_mₑ": {"along c": 1.1, "along b": 1.2, "along a": 1.3}, "electron_density_of_states_mass_mₑ": 0.72, "effective_density_of_conduction_states_at_300_K_per_cm3": 1.5e+19, "conduction_bottom_at": "Γ", "distance_to_the_next_conduction_band_of_its_spin_eV": 0.25, "distance_to_the_conduction_bottom_of_the_other_spin_eV": 0.61, "hole_mass_mₑ": 4.6, "hole_masses_by_direction_mₑ": {"along b": 2.8, "along c": 5.2, "along a": 9.9}, "hole_density_of_states_mass_mₑ": 3.9, "effective_density_of_valence_states_at_300_K_per_cm3": 1.9e+20, "valence_top_at": "Γ", "distance_to_the_next_valence_band_of_its_spin_eV": 0.0, "distance_to_the_valence_top_of_the_other_spin_eV": 2.14}, "structure": {"cell": {"a": 7.212, "b": 5.728, "c": 10.095}, "sites": [["Sr", "4c", 0.0032, 0.25, 0.1977], ["Sr", "4c", 0.3578, 0.25, 0.9385], ["Cr", "4c", 0.2885, 0.25, 0.5788], ["O", "4c", 0.029, 0.25, 0.9306], ["O", "4c", 0.1799, 0.25, 0.4189], ["O", "8d", 0.1932, 0.501, 0.6525]], "relaxed_in": "r²SCAN+U (U = 1 eV on Cr)", "starting_structure": "a guess, made by putting other elements into another crystal's structure, and relaxing or resizing it with learned potentials"}, "ground_state": {"method": "r²SCAN+U", "program": "dft", "energy_above_hull_meV_per_atom": 27, "magnetic_order": "ferromagnetic", "kind_of_order_is_decided_in_this_method": false}, "notes_on_the_results": {"notes": ["The gap of these bands, 1.63 eV, is well under HSE06's, 3.08, but HSE06 can overstate the gaps of such compounds, so either may be the nearer.", "The remaining notes are on the crystal's structure and ground state.", "The crystal lies 27 meV per atom above another structure of this formula, a measured one (COD 1539958) in space group Pna2_1.", "The magnetic order is undecided, since the lowest states are too close to rank with confidence.", "The gap depends on the order: in r²SCAN+U and on the same k-points, another state, with opposed spins and no net moment, has a gap that is 0.19 eV wider."], "on_the_method": {"known_error": "We have no test on magnets or on bands as narrow as its holes', whose masses depend strongly on the functional and the U, and whose real carriers often hop as small polarons."}}, "run_times": {"this_property": ["r²SCAN+U single point with band energies, 7 runs (28 atoms, 126 k-points, spin-polarised): from 12 s (bands at 4 k-points) to 2.6 min (bands at 320 k-points) on 16 vCPUs, summing to 7.3 min.", "BoltzTraP2, band interpolation and Boltzmann transport (28 atoms, 12 bands, 393 irreducible k-points): 9 s on 4 vCPUs (AMD EPYC).", "Together these used 1.9 vCPU-hours."]}}